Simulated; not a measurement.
{"title": "A matched pair for the selective deposition of Ru: Ru(chd)(CO)₃, with no inhibitor, on Ru(0001) and on Al₂O₃", "precursor": "Ru(chd)(CO)₃ [tricarbonyl(1,3-cyclohexadiene)ruthenium]", "co-reactant": "H₂ [hydrogen]", "series": ["Selective deposition: each precursor, with no inhibitor, on two surfaces. The first is bare Ru(0001), and the second is amorphous Al₂O₃ with 7.2 OH per nm²", "Selective deposition: Ru(chd)(CO)₃ [tricarbonyl(1,3-cyclohexadiene)ruthenium], with no inhibitor, on two surfaces. The first is bare Ru(0001), and the second is each member in turn"], "method": "Plane-wave PAW DFT, on periodic slabs. Learned potentials quenched any glass and proposed the poses and paths, and r²SCAN+rVV10 refined the lowest, so it gives the structures, bond lengths and charges. The other functionals' energies are single points on those structures, with hybrids only where the slab has a gap. A lower pose or path may exist, and only a few sorts of first reaction were searched.", "known_errors": "Such calculations failed our test of whether they predict a measured selectivity. A kinetic rule, which we fixed beforehand, turned their energies into a call of growth on one surface, on the other, or with no selectivity. It was right for 22 of 50 published cases (44%), where always saying “no selectivity” is right for 25. Of the 25 selective cases it got 6 and had 3 backwards, and it called 9 of the other 25 selective. Where all the functionals agreed it was right for 19 of 38. On 24 further cases it got 11, as does that same guess. This tests the slabs, the energies and that rule together, and says nothing of any one energy's accuracy. The simpler comparisons of rates that are given here weren't tested themselves, and neither they nor the methods' agreement should be read as a forecast of whether or where a film grows. Each surface is one small, ideal patch, which is taken to stay as it is. A rate is that of the most reactive site that was found, however scarce, so a face with few such sites can seem as reactive as one with many. Steps, grain boundaries, dirt, later reactions, the precursor's decomposition in the gas and the growth of nuclei are left out, so a ratio of first steps' rates isn't a film's selectivity. This method's transition states missed our check against measurements: r²SCAN+rVV10 put 18 of 19, mostly of small molecules on silicon and metals, lower against the gas than experiments do, and was off by 0.38 eV on average (76% of their mean size, or 3.7 decades in a rate at 250 °C), and rev-vdW-DF2 by 0.30 eV (59%). A second check judged r²SCAN+rVV10's mean errors by pass marks that we fixed beforehand. Its measurements are mostly of small molecules, and its desorptions mostly of weakly bound ones, near 200 K. The 55 free-energy barriers to desorption from metals were 22% off, mostly too high, which passes, but is no better than guessing one value for all (rev-vdW-DF2 was 30% off, mostly too low, and misses). Without Au and Ag r²SCAN+rVV10's error is 32%, which would miss. The 31 on bare oxides and graphite were 18% off, which passes (rev-vdW-DF2 was 29% off, and misses). The 20 prefactors of desorption were 1.5 decades off, mostly too high, which only just passes, but is no better than guessing one value for all. The 16 free-energy barriers to a first reaction on metals were 26% off, mostly too low, which misses (rev-vdW-DF2 was 26% off, mostly too low, and misses). The 14 free-energy barriers to a layer's decomposition on metals were 51% off, mostly too high, which misses, and is no better than guessing one value for all (rev-vdW-DF2 was 50% off, and misses). The worst was four times too high, in a perfect layer that left its fragments no free site, and 3 more layers gave no value. The 10 chances that a precursor reacts at a collision were 4.2 decades off, too high in 8, which misses, and is no better than guessing one value for all (rev-vdW-DF2 was 4.0 decades off, too high in 8, and misses). About half of those references are our estimates from the dose that saturates a face, whereas the calculation is for its best site. The 12 chances that H₂ or CH₄ reacts at a collision with a metal were 1.6 decades off, too high in 12, which passes (rev-vdW-DF2 was 1.0 decades off, too high in 10, and passes). The 43 full layers' densities were 27% off, which misses. On metals the outcome was right for 42 of 43 molecules that react on heating, and 18 of 27 that leave whole, which misses. Another 5 of its slowest cases hadn't ended. No rate was checked for a precursor of Mo, Ru or Hf, on a native oxide, or for any precursor on a layer. The Al₂O₃ slab isn't in its lowest form. The values here count from the slab as it was prepared, unless they say otherwise.", "definitions": "Energies are electronic ones, in eV, with no zero-point term. A binding energy, a top and a reaction energy count from the surface and the molecule apart, and are negative where they lie lower. A reaction's top is its highest saddle, or what stands in for one, and its products may lie higher still. Its barrier is that top above the whole molecule's bound state, as it's given. No barrier was searched between that state and the gas or a path's start, so the desorption barrier is taken as the binding's size. A reaction's values are those of the site where its path was followed, and its product may lie lower at another. A table of the fastest reaction's rates takes each method's own fastest at each temperature. A star marks what is bound to the surface, and ·H a molecule or ligand that has taken up a hydrogen.", "rates": {"about": "Rates are by transition-state theory, from each named method's energies on r²SCAN+rVV10's structures, with a value for each temperature. The spread is the range of the methods' logarithms. rev-vdW-DF2 and optB88-vdW are close kin, so their agreement shows little. Gases are ideal, with their translation, rigid rotation, symmetry number and spin. Calculated vibrations are r²SCAN+rVV10's harmonic ones, of the whole molecule and of the surface's light atoms that it engages. A small imaginary one counts as real, and any under 50 cm⁻¹ is raised to that. Estimated vibrations come from a rule of ours, which turns a gas's rigid motions into soft vibrations and is fitted to calculated ones, so their prefactors are only typical ones. On 919 calculated states, most of them outside that fit, it misses the free energy's thermal part by 12% on average (about 13-fold in a rate at 280 °C), and by far more with bulky ligands, so it's shifted to match a like calculated state where there is one. Where H₂ meets a precursor's fragment, the estimate for a top or an added product is instead the median of the like calculated ones, which misses those by 7% on average. Every site is taken to cover 0.2 nm², to match the calculated one, to ignore its neighbours and to trap each molecule that strikes it while it's empty. Desorption follows from that by detailed balance. “At once” marks a constant over kT/h, about 10¹³ s⁻¹, where this theory fails and no spread is given. A reaction's rate is how fast an unreacted site is converted for good, if that were its only reaction. A product can fall back until its by-product leaves, or until a further step uses it up, which is assumed to take a second. Only the time that a site spends unreacted is counted, so a rate can exceed that step's. An H atom that splits off an arriving molecule on a metal is assumed not to return. The rate includes the wait for a molecule, so it can't exceed the collisions, and methods that all reach that limit may still differ on the barrier. Tunnelling, other conformers and a weakly bound molecule's free gliding are left out, so the spread isn't the whole error. These are single steps on an ideal face, and not rates of growth.", "celsius": [150, 250, 350], "pressures_Pa": {"precursor": 10, "co-reactant": 100}}, "surfaces": {"Ru(0001)": {"is": "bare Ru(0001)", "work_function_eV": {"r²SCAN+rVV10": 5.15}}, "Al₂O₃": {"is": "amorphous Al₂O₃ with 7.2 OH per nm²", "note": "This is one patch of 1.1 nm² of one glass, whose sites differ from each other and from other patches'.", "slab's_band_edges_from_the_vacuum_eV": {"r²SCAN+rVV10": {"highest_filled": -6.72, "lowest_empty": -2.14}, "HSE06-D3(BJ)": {"highest_filled": -7.6, "lowest_empty": -1.92}}}}, "precursor_on_the_clean_surfaces": {"Ru(0001)": {"cell": "1.01 nm², 64 atoms before the gas, 3×3 k-points and 540 eV", "whole_molecule": {"held_by": "9 bonds between its C and the face's Ru, 3 bonds between its O and the face's Ru and 3 bonds between its Ru and the face's Ru", "shortest_distances_Å": {"its C to the face's Ru": 2.13, "its O to the face's Ru": 2.13, "its Ru to the face's Ru": 2.76}, "its_most_stretched_bond": "C–O, by 9%", "bader_charge_of_the_bound_molecule_e": -1.49, "binding_energy_eV": {"r²SCAN+rVV10": -4.23, "rev-vdW-DF2": -3.58, "optB88-vdW": -3.28, "spread": "0.95 eV (22%)"}, "vibrations": "calculated", "desorption": {"log10_prefactor_per_second_at_250_C": 20.9, "log10_rate_constant_per_second": {"r²SCAN+rVV10": [-29.4, -19.8, -13.3], "rev-vdW-DF2": [-21.7, -13.5, -8.0], "optB88-vdW": [-18.2, -10.7, -5.6], "spread": [11.2, 9.1, 7.7]}}}, "fastest_reaction_by_r²SCAN+rVV10_at_250_C": {"equation": "Ru(chd)(CO)₃ → Ru(chd)(CO)₂* + CO*", "doubts": ["Some of these results are doubtful; see the notes after them."], "sort": "scission of its Ru–CO bond", "lengths_at_its_top_Å": {"Ru–C, parting": 2.95}, "bader_charge_of_the_gas's_atoms_at_its_end_e": -1.12, "barrier_eV": {"r²SCAN+rVV10": 0.16, "rev-vdW-DF2": 0.14, "optB88-vdW": 0.06, "spread": "0.10 eV (62%)"}, "vibrations": "calculated", "log10_prefactor_per_second_at_250_C": 13.0, "notes_on_the_results": {"doubts": ["Its reaction energy is that of a lower form of the product, to which no way was calculated."]}}, "log10_rate_of_the_fastest_reaction_per_site_per_second": {"r²SCAN+rVV10": [4.2, 4.1, 4.1], "rev-vdW-DF2": [4.2, 4.1, 4.1], "optB88-vdW": [4.2, 4.2, 4.1], "spread": [0.0, 0.1, 0.0]}, "other_reactions": [{"equation": "Ru(chd)(CO)₃ → C₉H₇O₃Ru* + H*, by C–H scission", "doubts": ["Some of these results are doubtful; see the notes after them."], "notes_on_the_results": {"doubts": ["Another proposed path, which might be lower, came to nothing in DFT."]}}]}, "Al₂O₃": {"cell": "1.11 nm², 111 atoms before the gas, 1×1 k-points and 540 eV", "whole_molecule": {"held_by": "1 bond between its O and the face's Al", "shortest_distances_Å": {"its O to the face's Al": 2.29}, "bader_charge_of_the_bound_molecule_e": -0.02, "binding_energy_eV": {"r²SCAN+rVV10": -0.94, "rev-vdW-DF2": -0.79, "optB88-vdW": -1.08, "HSE06-D3(BJ)": -0.99, "ωB97M-V": -0.96, "spread": "0.29 eV (31%)"}, "vibrations": "calculated", "desorption": {"log10_prefactor_per_second_at_250_C": 18.4, "log10_rate_constant_per_second": {"r²SCAN+rVV10": [8.4, 10.3, 11.6], "rev-vdW-DF2": [10.2, 11.8, 12.8], "optB88-vdW": [6.7, 9.0, 10.5], "HSE06-D3(BJ)": [7.8, 9.9, 11.2], "ωB97M-V": [8.2, 10.1, 11.4], "spread": [3.5, 2.8, 2.3]}}}, "fastest_reaction_by_r²SCAN+rVV10_at_250_C": {"equation": "Ru(chd)(CO)₃ → Ru(chd)(CO)₂* + CO", "sort": "loss of its CO to the gas", "lengths_at_its_top_Å": {"Ru–C, parting": 2.37, "Ru–O, forming": 2.68}, "barrier_eV": {"r²SCAN+rVV10": 1.49, "rev-vdW-DF2": 1.48, "optB88-vdW": 1.44, "HSE06-D3(BJ)": 1.6, "ωB97M-V": 1.56, "spread": "0.16 eV (11%)"}, "reaction_energy_with_the_by_product_in_the_gas_eV": {"r²SCAN+rVV10": 0.31, "rev-vdW-DF2": 0.47, "optB88-vdW": 0.18, "HSE06-D3(BJ)": 0.2, "ωB97M-V": 0.04, "spread": "0.43 eV (139%)"}, "desorption_barrier_of_the_by_product_eV": {"r²SCAN+rVV10": 0.28, "rev-vdW-DF2": 0.23, "optB88-vdW": 0.3, "HSE06-D3(BJ)": 0.27, "ωB97M-V": 0.27, "spread": "0.07 eV (25%)"}, "vibrations": "calculated", "log10_prefactor_per_second_at_250_C": 13.4}, "log10_rate_of_the_fastest_reaction_per_site_per_second": {"r²SCAN+rVV10": [-8.5, -7.1, -6.1], "rev-vdW-DF2": [-10.1, -8.4, -7.2], "optB88-vdW": [-6.2, -5.2, -4.5], "HSE06-D3(BJ)": [-9.1, -7.6, -6.5], "ωB97M-V": [-9.0, -7.5, -6.4], "spread": [3.9, 3.2, 2.7]}, "other_reactions": [{"equation": "O–H* + Ru(chd)(CO)₃ → O–Ru(CO)₃(chd·H)*", "notes_on_the_results": {"doubts": ["At 250 °C its product mostly falls back.", "A path with a saddle 0.94 eV lower was passed over, for its poorer product or its other stages."]}}]}}, "co_reactant_on_the_clean_surface": {"Ru(0001)": {"cell": "1.01 nm², 64 atoms before the gas, 3×3 k-points and 510 eV", "doubts": ["Some of these results are doubtful; see the notes after them."], "whole_molecule": {"held_by": "2 bonds between its H and the face's Ru", "shortest_distances_Å": {"its H to the face's Ru": 1.7}, "its_most_stretched_bond": "H–H, by 28%", "bader_charge_of_the_bound_molecule_e": -0.07, "binding_energy_eV": {"r²SCAN+rVV10": -0.68, "rev-vdW-DF2": -0.51, "optB88-vdW": -0.43, "spread": "0.25 eV (37%)"}, "vibrations": "calculated", "desorption": {"log10_prefactor_per_second_at_250_C": 14.7, "log10_rate_constant_per_second": {"r²SCAN+rVV10": [7.1, 8.5, 9.5], "rev-vdW-DF2": [9.1, 10.2, 10.9], "optB88-vdW": [10.1, 11.0, 11.6], "spread": [3.0, 2.5, 2.1]}}}, "fastest_reaction_by_r²SCAN+rVV10_at_250_C": {"equation": "H₂ → H* + H*", "doubts": ["Some of these results are doubtful; see the notes after them."], "sort": "scission of its H–H bond", "lengths_at_its_top_Å": {"H–H, parting": 1.17}, "bader_charge_of_the_gas's_atoms_at_its_end_e": -0.56, "barrier_eV": {"r²SCAN+rVV10": 0.02, "rev-vdW-DF2": 0.03, "optB88-vdW": 0.04, "spread": "0.02 eV"}, "top_eV": {"r²SCAN+rVV10": -0.66, "rev-vdW-DF2": -0.48, "optB88-vdW": -0.38, "spread": "0.28 eV (42%)"}, "reaction_energy_eV": {"r²SCAN+rVV10": -1.38, "rev-vdW-DF2": -1.17, "optB88-vdW": -1.04, "spread": "0.34 eV (25%)"}, "vibrations": "calculated", "notes_on_the_results": {"doubts": ["By r²SCAN+rVV10 at 250 °C its H could return within a second, so its rate holds only if that H is carried off."]}}, "log10_rate_of_the_fastest_reaction_per_site_per_second": {"r²SCAN+rVV10": [6.3, 6.2, 6.2], "rev-vdW-DF2": [6.3, 6.2, 6.2], "optB88-vdW": [6.3, 6.2, 6.2], "spread": [0.0, 0.0, 0.0]}, "notes_on_the_results": {"doubts": ["The bound molecule has a bond far longer than in the gas (H–H, by 28%), so it's only loosely called whole."]}}}, "co_reactant_on_what_the_precursor_leaves_at_250_C": {"Al₂O₃": {"the_fragment": "It's the product of Ru(chd)(CO)₃ → Ru(chd)(CO)₂* + CO. The fragment is taken as given. By r²SCAN+rVV10 at 250 °C and 10 Pa it forms at 10^-7.1 s⁻¹ for each site. An atom that is called the face's may be the fragment's.", "cell": "1.11 nm², 130 atoms before the gas, 1×1 k-points and 540 eV", "whole_molecule": {"held_by": "no bond or hydrogen bond, going by distances", "shortest_distances_Å": {"its H to the face's H": 2.28}, "bader_charge_of_the_bound_molecule_e": 0.0, "binding_energy_eV": {"r²SCAN+rVV10": -0.11, "rev-vdW-DF2": -0.09, "optB88-vdW": -0.13, "HSE06-D3(BJ)": -0.12, "ωB97M-V": -0.13, "spread": "0.04 eV (36%)"}, "vibrations": "calculated", "desorption": {"log10_prefactor_per_second_at_250_C": 13.2, "log10_rate_constant_per_second": {"r²SCAN+rVV10": ["at once", 13.0, 13.0], "rev-vdW-DF2": ["at once", "at once", "at once"], "optB88-vdW": [12.8, 12.9, 12.9], "HSE06-D3(BJ)": [12.9, 12.9, 13.0], "ωB97M-V": [12.8, 12.9, 12.9]}}}, "fastest_reaction_by_r²SCAN+rVV10_at_250_C": {"equation": "Ru(chd)(CO)₂* + H₂ → Ru(chd)(CO)₂(H₂), which leaves the face", "doubts": ["Some of these results are doubtful; see the notes after them."], "sort": "displacement of the whole fragment from the face", "lengths_at_its_top_Å": {"Ru–O, parting": 3.16, "Ru–H, forming": 2.62}, "barrier_eV": {"r²SCAN+rVV10": 0.74, "rev-vdW-DF2": 0.67, "optB88-vdW": 0.68, "HSE06-D3(BJ)": 0.71, "ωB97M-V": 0.76, "spread": "0.09 eV (12%)"}, "top_eV": {"r²SCAN+rVV10": 0.62, "rev-vdW-DF2": 0.58, "optB88-vdW": 0.56, "HSE06-D3(BJ)": 0.59, "ωB97M-V": 0.63, "spread": "0.07 eV (11%)"}, "desorption_barrier_of_the_by_product_eV": {"r²SCAN+rVV10": 0.8, "rev-vdW-DF2": 0.67, "optB88-vdW": 0.95, "HSE06-D3(BJ)": 0.9, "ωB97M-V": 0.83, "spread": "0.28 eV (35%)"}, "vibrations": "calculated", "log10_prefactor_per_second_at_250_C": 12.5, "notes_on_the_results": {"doubts": ["Its saddle is very loose, or another motion's."]}}, "log10_rate_of_the_fastest_reaction_per_site_per_second": {"r²SCAN+rVV10": [-3.0, -1.4, -0.3], "rev-vdW-DF2": [-2.4, -1.0, 0.0], "optB88-vdW": [-3.1, -1.0, 0.1], "HSE06-D3(BJ)": [-2.6, -1.1, -0.1], "ωB97M-V": [-3.1, -1.5, -0.4], "spread": [0.7, 0.5, 0.5]}, "other_reactions": [{"equation": "Ru(chd)(CO)₂* + H₂ → RuH(CO)₂(chd·H)*, and then RuC₈H₁₀O₂ leaves to the gas", "doubts": ["Some of these results are doubtful; see the notes after them."], "r²SCAN+rVV10": {"top_eV": 0.68}, "notes_on_the_results": {"doubts": ["One of its bonds parts where no saddle was located, so its saddle is that of another stage.", "Its saddle is very loose, or another motion's.", "Its path passes through a reacted state 0.3 eV below its product in r²SCAN+rVV10, in which the new bonds aren't yet those of the equation. The reaction may stop there, and that earlier step has no rate of its own here.", "Its by-product was taken away and the rest relaxed. A short scan of any bond that held it met nothing harder than the reaction itself, but no saddle was searched for, so the rate is an upper limit."]}}, {"equation": "Ru(chd)(CO)₂* + H₂ → Ru(chd)(CO)(H₂)* + CO", "r²SCAN+rVV10": {"top_eV": 1.78}}]}}, "comparison": {"about": "These are calculated steps on ideal slabs, and no forecast of whether or where a film grows, even where the methods agree. A rule that we built on such steps called 22 of 50 published cases of selective deposition rightly (44%), where always saying “no selectivity” gets 25. What follows comes from the same states as the rates above. The precursor's uptake is how often an empty site gains it for at least a second. Where the bound molecule stays that long, every collision is assumed to count, less any that a calculated saddle before that state turns back. Otherwise it's the collisions times the chance of its likeliest reaction that leaves its central atom there. It has a range where a product can fall back or carry that atom off, or where the whole molecule, if it ignored its neighbours, would fill most sites but leaves within a second, as the further step that uses that state up takes a second or no time. Where r²SCAN+rVV10 has a by-product leave within that second, its calculated exit is the further step, and gives no range.", "log10_of_the_precursor's_uptake_on_Ru(0001)_over_that_on_Al₂O₃": {"r²SCAN+rVV10": [12.7, 11.2, 10.2], "rev-vdW-DF2": [14.3, 12.5, 11.3], "optB88-vdW": [10.4, 9.4, 8.6], "spread": [3.9, 3.1, 2.7]}, "at_250_C": "By r²SCAN+rVV10, on Ru(0001) the precursor binds by 4.2 eV and stays, and is assumed to be taken up at every collision, which is an upper limit, as any barrier on its way in is left out. On Al₂O₃ the precursor is taken up by reacting (Ru(chd)(CO)₃ → Ru(chd)(CO)₂* + CO), at about 10^-7 s⁻¹. Its calculated uptake is at least tenfold faster on Ru(0001) by all 3 methods."}}